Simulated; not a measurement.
{"formula": "IrPd2Zn3Ga3", "space_group": "P-62m", "property": "relaxed structure and formation energy", "method": {"name": "r²SCAN", "program": "dft", "known_error": "On alloys and other crystals with few anions or none in our tests, it missed measured formation enthalpies by 0.05 eV per atom and volumes by 1.5% on average. Its competing phases and elements may have used any of our builds. Put on one zero, their energies agreed within 0.13 meV per atom in nine of ten, but about one magnetic run in fifty ended in another state."}, "notes": ["A learned potential took the relaxation's first steps, and DFT finished it. No distortion of lower symmetry was looked for, except any that an order of spins or orbitals brings, so the crystal may be unstable against one.", "The values with spin–orbit coupling rest on a further run, with no atom moved. All the others leave it out.", "The hull is built from a list of measured and predicted phases of these elements, in the same method. Most of those were relaxed by a learned potential and then loosely by DFT, which in a few left the potential's cell as it was.", "In our tests the cohesive energies of 22 transition metals missed by 0.4 eV per atom on average, and a compound carries its elements' errors in proportion.", "The states at the Fermi level are averaged over about 0.1 eV.", "Our list of phases has no other structure of this formula, so none was compared."], "structure": {"cell": {"a": 7.127, "c": 3.03}, "sites": [["Ir", "1a", 0, 0, 0], ["Pd", "2d", "1/3", "2/3", 0.5], ["Zn", "3f", 0.3826, 0, 0], ["Ga", "3g", 0.7136, 0, 0.5]], "relaxed_in": "r²SCAN", "before_relaxation": {"source": "a calculated one from the Alexandria database", "space_group": "P-62m", "cell": {"a": 7.222, "c": 3.055}, "sites": [["Ir", "1a", 0, 0, 0], ["Pd", "2d", "1/3", "2/3", 0.5], ["Zn", "3f", 0.3826, 0, 0], ["Ga", "3g", 0.7135, 0, 0.5]]}}, "values": {"formation_energy_eV_per_atom": -0.392, "energy_above_hull_meV_per_atom": 96, "cohesive_energy_eV_per_atom": 3.53, "band_gap_eV": 0.0, "states_at_fermi_level_per_eV_per_atom": 0.27, "unenhanced_sommerfeld_coefficient_mJ_per_K2_per_mol_of_atoms": 0.65, "density_g_per_cm3": 10.1, "volume_Å3_per_atom": 14.81, "magnetic_order": "none", "formation_energy_with_spin_orbit_eV_per_atom": -0.386, "band_gap_with_spin_orbit_eV": 0.0, "states_at_fermi_level_with_spin_orbit_per_eV_per_atom": 0.27, "dimensions_of_bonding": 3, "is_polar": false, "nearest_neighbours_Å": {"Ir–Ga": 2.54, "Pd–Ga": 2.56, "Pd–Zn": 2.69}, "neighbours": {"Ir": "6 Ga at 2.54 Å, 3 Zn at 2.73 Å and 2 Ir at 3.03 Å", "Pd": "3 Ga at 2.56 Å, 6 Zn at 2.69 Å and 2 Pd at 3.03 Å", "Zn": "4 Pd at 2.69 Å, 1 Ir at 2.73 Å, 6 Ga (2 at 2.80 and 4 at 2.89 Å) and 2 Zn at 3.03 Å", "Ga": "2 Ir at 2.54 Å, 2 Pd at 2.56 Å, 6 Zn (2 at 2.80 and 4 at 2.89 Å) and 2 Ga at 3.03 Å [anticuboctahedron]"}, "lowest_mixture_of_other_formulas": [{"formula": "IrZnGa2", "space_group": "P4_2/mnm", "share_of_atoms": 0.444, "formation_energy_eV_per_atom": -0.432, "structure_is_from": "our own calculations"}, {"formula": "PdGa", "space_group": "P2_13", "share_of_atoms": 0.222, "formation_energy_eV_per_atom": -0.656, "structure_is_from": "the Materials Project"}, {"formula": "PdZn3", "space_group": "I4/mmm", "share_of_atoms": 0.222, "formation_energy_eV_per_atom": -0.376, "structure_is_from": "the Materials Project"}, {"formula": "PdZn", "space_group": "P4/mmm", "share_of_atoms": 0.111, "formation_energy_eV_per_atom": -0.596, "structure_is_from": "the Materials Project"}], "energy_above_that_mixture_meV_per_atom": 96}, "notes_on_the_results": {"notes": ["The formation energy is relative to fcc Ir, fcc Pd (ferromagnetic in r²SCAN, unlike the real metal; the moments lower that metal by about 10 meV per Pd atom), hcp Zn and α-Ga.", "No lower state came from starting with parallel or opposed spins.", "Its electrons could fill whole bands, but these overlap the next by at least 1.67 eV."]}, "run_times": {"relaxation_and_ground_state": ["The learned potential PET-MAD, first guess at the structure, which DFT may not use (9 atoms): 13 s on 4 vCPUs (AMD EPYC).", "r²SCAN single point, 8 runs: from 10 s (9 atoms, 300 k-points, light settings) to 52 s (18 atoms, 150 k-points, spin-polarised, light settings) on 4 vCPUs (AMD EPYC), summing to 3.0 min.", "r²SCAN single point, 2 runs (18 atoms, 216 k-points, spin-polarised, light settings): 23 to 29 s each on 16 vCPUs (AMD EPYC).", "r²SCAN relaxation (9 atoms, 325 k-points, 6 steps): 23 s on 4 vCPUs (AMD EPYC).", "r²SCAN single point with band energies (9 atoms, 468 k-points, bands at 156 k-points): 32 s on 4 vCPUs (AMD EPYC).", "r²SCAN single point with density of states (9 atoms, 160 k-points, 1,280-point k-mesh for the density of states): 20 s on 4 vCPUs (AMD EPYC).", "r²SCAN+SOC single point with density of states (9 atoms, 160 k-points, 1,280-point k-mesh for the density of states): 27 s on 16 vCPUs (AMD EPYC).", "Together these used 39 vCPU-minutes."]}}